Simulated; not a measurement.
{"material": "CoAl on GaAs(001)", "family": "semiconductors under one contact", "design": {"semiconductor": "GaAs", "face": "(001)", "contact": "CoAl"}, "name": "CoAl on GaAs(001)", "semiconductor": "GaAs", "semiconductor_face": "(001)", "contact": "CoAl", "contact_structure": "CsCl type", "contact_space_group": "Pm-3m", "spin": "none, so any magnetic order is left out", "terminating_element": null, "segregated_element": null, "method": "Periodic cells of alternating semiconductor and contact, each with two interfaces and its own orientation of the contact, which takes the strain. The learned potential PET-MAD chose each cell's endings and arrangement. Our DFT code then relaxed all but the semiconductor's middle in r²SCAN (PAW, 480 eV). A barrier joins r²SCAN's Fermi level to the bulk's HSE06 band edges through the electrostatic potential in that middle, with spin–orbit coupling in the valence edge. It and the interface energy are means of the cell's two interfaces. The interface energy is against the bulk semiconductor and the strained contact, whose strain energy is the learned potential's, at the chemical potentials given, which are in the middle of any range that is left free, and against the pure element for any added atoms. That with no reservoir has each cell at the potentials that favour it least, of those that the two crystals allow. A relaxation has settled once its forces are under 0.12 eV/Å and the next step promises under 0.03 eV, or once they are under 0.35 eV/Å and two steps have gained under 0.03 eV.", "check_against_measurements": {"summary": "The calculated electron barriers were compared with 84 published values, for cleanly laid metals and a few silicides on 16 semiconductors, and their difference between two semiconductors under one contact was 0.42 eV off (root mean square), or 0.38 eV without two partly finished cases. Diamond, SiC, GaN and ZnO were then set aside, as their barriers had been 0.6 to 1.2 eV off in separate checks of changing the contact, and on the other eleven it was 0.30 eV off, against 0.58 eV for predicting none, with barriers that were 0.16 eV too low on average, and nearly 0.4 eV on ZnS, ZnTe and CdTe. The difference between two contacts on one III–V crystal was worse than predicting none, and so was that between two nitrides or other such compounds on Si or Ge. On Ge, counting a later comparison, six of the seven contacts that were calculated under 0.35 eV measure 0.49 to 0.60. The ordered alloys, InAs, GaSb, AlSb, AlP, BP, BAs, BeTe, CdSe, the polar faces of CdS, compound contacts on any of these but Si and Ge, hole barriers, interface energies and the effect of changing the face are unchecked.", "properties": {"electron barrier": {"bar": "missed, with an error in a change of 0.42 eV, against a bar of 0.40 and 1.50 for predicting no change, once two partly finished cases are counted", "least_change_taken_as_resolved": "0.45 eV"}}, "failed": {"a barrier's change between two contacts on one III–V crystal": "an error in a change of 0.22 eV, against a bar of 0.40 and 0.17 for predicting no change", "a barrier's change between two nitrides or other such compounds on Si or Ge": "an error in a change of 0.36 eV, against a bar of 0.40 and 0.26 for predicting no change"}}, "notes": ["arsenic's chemical potential is against its layers as r²SCAN relaxed them, which lie much further apart than in grey arsenic", "every interface is clean and at 0 K; the search lets the outer 3 to 4 Å of each crystal mix, which for a reactive metal can take up most or all of the contact, as that may be only 11 Å thick", "the search is short and can miss the lowest arrangement, and the barriers have no image lowering or band bending", "the k-mesh is shifted to leave out the zone's centre, so states at a band's very edge aren't sampled; a negative barrier means that the Fermi level lies in the band, and its size is rough", "VASP supplied the band edges' small steps from the k-mesh to the true extrema, and the spin–orbit shift"], "caution": "Some of these results are doubtful; see the notes after them.", "electron_barrier_eV": 0.62, "hole_barrier_eV": 0.6, "hse06_band_gap_eV": 1.23, "interface_energy_J_per_m2": 1.19, "interface_energy_with_no_reservoir_J_per_m2": 1.7, "values_are": "means over the cells", "cells_without_a_result": 0, "barrier_standard_error_eV": 0.1, "barrier_standard_error_is": "from these cells' scatter", "chemical_potentials_against_the_elements_eV": {"Ga": -0.45, "As": -0.45, "Co": -0.54, "Al": -0.54}, "cells": [{"contact_face": "(100)", "contact_strains_percent": [0.4, 0.4], "area_angstrom2": 80.4, "formula": "Al49As46Co40Ga40", "electron_barrier_eV": 0.42, "hole_barrier_eV": 0.81, "interface_energy_J_per_m2": 1.22, "k_mesh": [4, 4, 1], "largest_force_eV_per_angstrom": 0.03, "relaxation_settled": true, "thickest_mixed_layer_angstrom": 0.1, "contact_atoms": 89, "contact_atoms_over_3.6_angstrom_from_the_semiconductors": 65, "structure_from_the_learned_potential": {"lattice_angstrom": [[4.01, 8.019, 0.0], [-8.019, 4.01, 0.0], [-3.929, -0.141, 38.528]], "species": ["Al", "Al", "Al", "Al", "Al", "Al", "Al", "Al", "Al", "Al", "Co", "Co", "Co", "Co", "Co", "Co", "Co", "Co", "Co", "Co", "Al", "Al", "Al", "Al", "Al", "Al", "As", "Al", "Al", "Al", "As", "As", "As", "As", "As", "Ga", "Ga", "Ga", "Ga", "Ga", "As", "As", "As", "As", "As", "Ga", "Ga", "Ga", "Ga", "Ga", "As", "As", "As", "As", "As", "Ga", "Ga", "Ga", "Ga", "Ga", "As", "As", "As", "As", "As", "Ga", "Ga", "Ga", "Ga", "Ga", "As", "As", "As", "As", "As", "Ga", "Ga", "Ga", "Ga", "Ga", "As", "As", "As", "As", "As", "Ga", "Ga", "Ga", "Ga", "Ga", "As", "As", "As", "As", "As", "Ga", "Ga", "Ga", "Ga", "Ga", "As", "As", "As", "As", "As", "Ga", "Ga", "Ga", "Ga", "Ga", "As", "As", "As", "As", "As", "Al", "Al", "Al", "Al", "Al", "Al", "Al", "Al", "Al", "Al", "Co", "Co", "Co", "Co", "Co", "Co", "Co", "Co", "Co", "Co", "Al", "Al", "Al", "Al", "Al", "Al", "Al", "Al", "Al", "Al", "Co", "Co", "Co", "Co", "Co", "Co", "Co", "Co", "Co", "Co", "Al", "Al", "Al", "Al", "Al", "Al", "Al", "Al", "Al", "Al", "Co", "Co", "Co", "Co", "Co", "Co", "Co", "Co", "Co", "Co"], "cartesian_positions_angstrom": [[-5.97, 4.127, -16.487], [-2.36, 9.334, -16.463], [-5.567, 6.93, -16.457], [-2.749, 6.51, -16.436], [2.844, 5.739, -16.435], [-3.147, 3.709, -16.429], [-0.761, 0.531, -16.423], [0.454, 8.933, -16.411], [-0.35, 3.327, -16.398], [0.048, 6.124, -16.388], [-3.96, 8.129, -15.076], [-4.811, 2.538, -15.044], [-4.382, 5.28, -15.023], [-7.121, 5.711, -15.019], [-3.538, 10.978, -15.016], [-1.952, 2.124, -14.961], [-1.178, 7.742, -14.946], [1.272, 4.512, -14.934], [1.669, 7.347, -14.912], [-1.573, 4.904, -14.907], [-2.419, 9.33, -13.644], [-5.496, 6.929, -13.633], [-5.103, 9.732, -13.619], [-2.821, 6.519, -13.619], [0.413, 8.958, -13.562], [0.047, 6.175, -13.562], [-5.962, 4.118, -13.54], [-0.715, 0.552, -13.539], [-3.208, 3.659, -13.536], [-0.306, 3.349, -13.446], [-3.861, 2.213, -11.443], [-0.126, 1.838, -11.434], [-4.036, 6.828, -11.322], [-3.992, 9.34, -11.299], [-0.025, 5.571, -11.267], [-1.877, 10.033, -10.012], [-6.128, 6.054, -10.002], [-1.999, 2.03, -9.922], [-1.93, 6.095, -9.893], [1.918, 5.938, -9.883], [-6.006, 4.025, -8.608], [2.022, 8.004, -8.547], [-2.047, 4.042, -8.512], [-1.939, 8.079, -8.487], [1.97, 3.964, -8.449], [-8.007, 4.003, -7.132], [-4.028, 4.008, -7.102], [-3.996, 8.013, -7.089], [0.053, 8.011, -7.066], [-0.05, 4.013, -7.063], [-4.008, 2.008, -5.675], [-4.008, 6.007, -5.678], [-4.004, 10.027, -5.689], [-0.006, 1.988, -5.684], [0.0, 6.013, -5.658], [2.005, 6.015, -4.253], [-2.005, 2.005, -4.253], [-2.005, 6.015, -4.253], [-2.005, 10.024, -4.253], [-6.015, 6.015, -4.253], [2.005, 8.019, -2.835], [-2.005, 4.01, -2.835], [-2.005, 8.019, -2.835], [-6.015, 4.01, -2.835], [2.005, 4.01, -2.835], [-4.01, 8.019, -1.418], [4.01, 8.019, -1.418], [0.0, 4.01, -1.418], [0.0, 8.019, -1.418], [-4.01, 4.01, -1.418], [-4.01, 10.024, 0.0], [0.0, 2.005, 0.0], [0.0, 6.015, 0.0], [-4.01, 2.005, 0.0], [-4.01, 6.015, 0.0], [-2.005, 6.015, 1.418], [-2.005, 10.024, 1.418], [-6.015, 6.015, 1.418], [2.005, 6.015, 1.418], [-2.005, 2.005, 1.418], [-2.005, 8.019, 2.835], [-6.015, 4.01, 2.835], [2.005, 4.01, 2.835], [2.005, 8.019, 2.835], [-2.005, 4.01, 2.835], [0.0, 4.01, 4.253], [0.0, 8.019, 4.253], [-4.01, 4.01, 4.253], [-4.01, 8.019, 4.253], [0.0, 0.0, 4.253], [0.004, 6.012, 5.673], [-4.001, 2.0, 5.691], [-4.009, 6.013, 5.658], [-4.018, 10.022, 5.678], [-0.016, 2.014, 5.684], [-6.01, 6.076, 7.061], [-2.011, 5.962, 7.067], [-2.011, 10.012, 7.084], [1.999, 6.032, 7.102], [-2.007, 2.005, 7.138], [-6.047, 4.05, 8.436], [-1.952, 7.954, 8.482], [-5.986, 8.063, 8.521], [-2.018, 4.004, 8.564], [2.026, 8.014, 8.598], [-4.09, 4.103, 9.893], [-3.93, 7.953, 9.9], [0.025, 4.002, 9.947], [-7.962, 4.095, 9.98], [0.005, 7.916, 9.99], [-4.48, 6.053, 11.271], [-0.677, 10.02, 11.288], [-3.177, 10.045, 11.315], [-0.188, 2.086, 11.452], [0.262, 5.906, 11.452], [-6.664, 6.344, 13.452], [-3.832, 5.988, 13.56], [1.688, 5.248, 13.561], [-1.042, 5.618, 13.563], [-1.449, 2.727, 13.565], [-4.3, 3.124, 13.614], [-3.477, 8.856, 13.616], [-3.103, 11.541, 13.642], [-0.656, 8.452, 13.65], [2.133, 7.998, 13.745], [-5.095, 7.606, 14.918], [-2.665, 4.369, 14.919], [-5.496, 4.769, 14.946], [-2.264, 7.209, 14.953], [0.137, 3.977, 14.969], [-3.064, 1.581, 15.034], [-4.707, 10.396, 15.038], [-0.257, 1.153, 15.045], [0.524, 6.816, 15.064], [-1.88, 9.997, 15.078], [-3.884, 5.989, 16.397], [-6.674, 6.392, 16.413], [-1.08, 5.579, 16.423], [-1.459, 2.79, 16.436], [1.722, 5.172, 16.441], [-4.274, 3.198, 16.444], [-3.493, 8.779, 16.447], [-7.084, 3.582, 16.468], [-0.679, 8.396, 16.473], [2.138, 7.996, 16.49], [-0.261, 1.182, 17.872], [-4.684, 10.389, 17.868], [-5.083, 7.583, 17.853], [-5.477, 4.793, 17.856], [-3.076, 1.588, 17.866], [0.523, 6.785, 17.873], [0.131, 3.98, 17.858], [-1.876, 9.998, 17.874], [-2.284, 7.182, 17.854], [-2.677, 4.39, 17.845], [-6.681, 6.389, 19.268], [-7.083, 3.582, 19.272], [-3.478, 8.789, 19.273], [-3.88, 5.987, 19.271], [-1.474, 2.785, 19.265], [2.134, 7.993, 19.266], [1.733, 5.18, 19.267], [-4.283, 3.187, 19.272], [-0.678, 8.394, 19.273], [-1.079, 5.584, 19.268], [-0.262, 1.172, 20.668], [-4.677, 10.39, 20.665], [-5.075, 7.583, 20.69], [-5.476, 4.782, 20.691], [-3.084, 1.587, 20.666], [0.52, 6.793, 20.669], [0.129, 3.981, 20.666], [-1.872, 9.998, 20.683], [-2.282, 7.19, 20.695], [-2.685, 4.389, 20.685]]}, "structure_relaxed_in_r2scan": {"lattice_angstrom": [[4.01, 8.019, 0.0], [-8.019, 4.01, 0.0], [-3.929, -0.137, 38.509]], "species": ["Al", "Al", "Al", "Al", "Al", "Al", "Al", "Al", "Al", "Al", "Co", "Co", "Co", "Co", "Co", "Co", "Co", "Co", "Co", "Co", "Al", "Al", "Al", "Al", "Al", "Al", "As", "Al", "Al", "Al", "As", "As", "As", "As", "As", "Ga", "Ga", "Ga", "Ga", "Ga", "As", "As", "As", "As", "As", "Ga", "Ga", "Ga", "Ga", "Ga", "As", "As", "As", "As", "As", "Ga", "Ga", "Ga", "Ga", "Ga", "As", "As", "As", "As", "As", "Ga", "Ga", "Ga", "Ga", "Ga", "As", "As", "As", "As", "As", "Ga", "Ga", "Ga", "Ga", "Ga", "As", "As", "As", "As", "As", "Ga", "Ga", "Ga", "Ga", "Ga", "As", "As", "As", "As", "As", "Ga", "Ga", "Ga", "Ga", "Ga", "As", "As", "As", "As", "As", "Ga", "Ga", "Ga", "Ga", "Ga", "As", "As", "As", "As", "As", "Al", "Al", "Al", "Al", "Al", "Al", "Al", "Al", "Al", "Al", "Co", "Co", "Co", "Co", "Co", "Co", "Co", "Co", "Co", "Co", "Al", "Al", "Al", "Al", "Al", "Al", "Al", "Al", "Al", "Al", "Co", "Co", "Co", "Co", "Co", "Co", "Co", "Co", "Co", "Co", "Al", "Al", "Al", "Al", "Al", "Al", "Al", "Al", "Al", "Al", "Co", "Co", "Co", "Co", "Co", "Co", "Co", "Co", "Co", "Co"], "cartesian_positions_angstrom": [[-5.969, 4.118, -16.468], [-2.36, 9.329, -16.452], [-5.567, 6.919, -16.443], [-2.755, 6.499, -16.42], [2.848, 5.735, -16.418], [-3.147, 3.698, -16.413], [-0.763, 0.524, -16.41], [0.449, 8.931, -16.391], [-0.348, 3.31, -16.378], [0.047, 6.116, -16.369], [-3.961, 8.122, -15.071], [-4.813, 2.532, -15.026], [-4.384, 5.259, -15.008], [-7.12, 5.699, -15.0], [-3.541, 10.982, -15.009], [-1.95, 2.112, -14.945], [-1.181, 7.73, -14.932], [1.27, 4.51, -14.922], [1.665, 7.343, -14.899], [-1.569, 4.891, -14.897], [-2.419, 9.335, -13.665], [-5.499, 6.914, -13.648], [-5.098, 9.726, -13.621], [-2.824, 6.513, -13.625], [0.414, 8.953, -13.548], [0.046, 6.156, -13.546], [-5.966, 4.108, -13.512], [-0.72, 0.542, -13.537], [-3.205, 3.656, -13.537], [-0.315, 3.322, -13.457], [-3.861, 2.222, -11.438], [-0.119, 1.832, -11.43], [-4.03, 6.832, -11.316], [-4.0, 9.336, -11.284], [-0.024, 5.576, -11.235], [-1.873, 10.026, -10.015], [-6.129, 6.068, -9.999], [-1.995, 2.03, -9.912], [-1.946, 6.099, -9.885], [1.932, 5.942, -9.868], [-6.009, 4.027, -8.604], [2.024, 8.012, -8.529], [-2.049, 4.043, -8.5], [-1.941, 8.085, -8.476], [1.966, 3.968, -8.434], [-8.004, 4.009, -7.131], [-4.035, 4.004, -7.106], [-3.996, 8.016, -7.091], [0.054, 8.014, -7.067], [-0.054, 4.016, -7.062], [-4.009, 2.009, -5.667], [-4.009, 6.007, -5.675], [-4.004, 10.032, -5.683], [-0.006, 1.991, -5.675], [-0.0, 6.016, -5.652], [2.005, 6.015, -4.253], [-2.005, 2.005, -4.253], [-2.005, 6.015, -4.253], [-2.005, 10.024, -4.253], [-6.015, 6.015, -4.253], [2.005, 8.019, -2.835], [-2.005, 4.01, -2.835], [-2.005, 8.019, -2.835], [-6.015, 4.01, -2.835], [2.005, 4.01, -2.835], [-4.01, 8.019, -1.418], [4.01, 8.019, -1.418], [0.0, 4.01, -1.418], [0.0, 8.019, -1.418], [-4.01, 4.01, -1.418], [-4.01, 10.024, 0.0], [0.0, 2.005, 0.0], [0.0, 6.015, 0.0], [-4.01, 2.005, 0.0], [-4.01, 6.015, 0.0], [-2.005, 6.015, 1.418], [-2.005, 10.024, 1.418], [-6.015, 6.015, 1.418], [2.005, 6.015, 1.418], [-2.005, 2.005, 1.418], [-2.005, 8.019, 2.835], [-6.015, 4.01, 2.835], [2.005, 4.01, 2.835], [2.005, 8.019, 2.835], [-2.005, 4.01, 2.835], [0.0, 4.01, 4.253], [0.0, 8.019, 4.253], [-4.01, 4.01, 4.253], [-4.01, 8.019, 4.253], [0.0, 0.0, 4.253], [0.007, 6.013, 5.667], [-3.998, 2.001, 5.685], [-4.006, 6.015, 5.653], [-4.015, 10.024, 5.676], [-0.012, 2.013, 5.676], [-6.007, 6.074, 7.062], [-2.005, 5.96, 7.067], [-2.005, 10.011, 7.092], [2.001, 6.037, 7.106], [-2.0, 1.998, 7.136], [-6.045, 4.053, 8.434], [-1.939, 7.954, 8.477], [-5.977, 8.062, 8.504], [-2.006, 4.0, 8.54], [2.031, 8.016, 8.6], [-4.078, 4.092, 9.879], [-3.921, 7.964, 9.891], [0.033, 4.0, 9.927], [-7.953, 4.105, 9.99], [0.006, 7.906, 10.003], [-4.457, 6.049, 11.248], [-0.676, 10.026, 11.287], [-3.18, 10.035, 11.32], [-0.183, 2.098, 11.449], [0.264, 5.89, 11.45], [-6.678, 6.348, 13.467], [-3.847, 5.982, 13.557], [1.685, 5.241, 13.573], [-1.05, 5.608, 13.558], [-1.448, 2.719, 13.574], [-4.302, 3.112, 13.627], [-3.478, 8.848, 13.632], [-3.101, 11.537, 13.674], [-0.659, 8.443, 13.69], [2.128, 7.993, 13.766], [-5.105, 7.599, 14.913], [-2.663, 4.362, 14.912], [-5.491, 4.766, 14.939], [-2.272, 7.203, 14.949], [0.131, 3.97, 14.961], [-3.061, 1.581, 15.042], [-4.715, 10.387, 15.039], [-0.254, 1.148, 15.043], [0.515, 6.811, 15.061], [-1.882, 9.991, 15.085], [-3.885, 5.983, 16.391], [-6.679, 6.388, 16.409], [-1.081, 5.573, 16.419], [-1.459, 2.785, 16.434], [1.717, 5.167, 16.437], [-4.276, 3.192, 16.444], [-3.494, 8.775, 16.445], [-7.087, 3.578, 16.469], [-0.679, 8.391, 16.477], [2.135, 7.99, 16.493], [-0.26, 1.176, 17.866], [-4.686, 10.381, 17.862], [-5.083, 7.577, 17.841], [-5.475, 4.791, 17.844], [-3.076, 1.587, 17.862], [0.519, 6.78, 17.868], [0.129, 3.976, 17.849], [-1.878, 9.993, 17.871], [-2.289, 7.174, 17.845], [-2.681, 4.387, 17.838], [-6.681, 6.384, 19.265], [-7.081, 3.577, 19.27], [-3.478, 8.783, 19.272], [-3.881, 5.982, 19.268], [-1.474, 2.782, 19.262], [2.133, 7.989, 19.264], [1.732, 5.174, 19.262], [-4.284, 3.183, 19.272], [-0.682, 8.39, 19.271], [-1.081, 5.58, 19.266], [-0.264, 1.166, 20.665], [-4.68, 10.387, 20.66], [-5.074, 7.576, 20.69], [-5.474, 4.78, 20.694], [-3.082, 1.582, 20.662], [0.519, 6.792, 20.665], [0.128, 3.977, 20.661], [-1.874, 9.994, 20.683], [-2.286, 7.184, 20.696], [-2.688, 4.386, 20.69]]}}, {"contact_face": "(100)", "contact_strains_percent": [0.4, 0.4], "area_angstrom2": 64.3, "formula": "Al39As32Co32Ga29", "electron_barrier_eV": 0.74, "hole_barrier_eV": 0.48, "interface_energy_J_per_m2": 1.25, "k_mesh": [4, 4, 1], "largest_force_eV_per_angstrom": 0.015, "relaxation_settled": true, "thickest_mixed_layer_angstrom": 0.0, "contact_atoms": 71, "contact_atoms_over_3.6_angstrom_from_the_semiconductors": 51, "structure_from_the_learned_potential": {"lattice_angstrom": [[8.019, 0.0, 0.0], [0.0, 8.019, 0.0], [-3.976, 0.08, 35.508]], "species": ["Al", "Al", "Al", "Al", "Al", "Al", "Al", "Al", "Co", "Co", "Co", "Co", "Co", "Co", "Co", "Co", "Al", "Al", "Al", "Al", "Al", "Al", "Al", "Al", "As", "As", "As", "As", "Ga", "Ga", "Ga", "Ga", "As", "As", "As", "As", "Ga", "Ga", "Ga", "Ga", "As", "As", "As", "As", "Ga", "Ga", "Ga", "Ga", "As", "As", "As", "As", "Ga", "Ga", "Ga", "Ga", "As", "As", "As", "As", "Ga", "Ga", "Ga", "Ga", "As", "As", "As", "As", "Ga", "Ga", "Ga", "Ga", "As", "As", "As", "As", "Ga", "Ga", "Ga", "Ga", "As", "As", "As", "As", "Al", "Ga", "Al", "Al", "Al", "Al", "Al", "Al", "Co", "Co", "Co", "Co", "Co", "Co", "Co", "Co", "Al", "Al", "Al", "Al", "Al", "Al", "Al", "Al", "Co", "Co", "Co", "Co", "Co", "Co", "Co", "Co", "Al", "Al", "Al", "Al", "Al", "Al", "Al", "Al", "Co", "Co", "Co", "Co", "Co", "Co", "Co", "Co"], "cartesian_positions_angstrom": [[4.978, 4.942, -16.341], [0.968, 0.932, -16.341], [4.978, 0.932, -16.341], [0.968, 4.942, -16.341], [2.992, 6.938, -16.344], [7.001, 6.938, -16.344], [2.992, 2.928, -16.344], [7.002, 2.928, -16.344], [2.962, 4.928, -14.904], [6.972, 0.918, -14.904], [2.962, 0.918, -14.904], [6.972, 4.928, -14.904], [5.009, 6.952, -14.91], [0.999, 6.952, -14.911], [0.999, 2.942, -14.911], [5.009, 2.942, -14.91], [0.927, 4.932, -13.469], [4.937, 0.923, -13.469], [0.927, 0.923, -13.469], [4.937, 4.932, -13.469], [3.028, 6.944, -13.486], [7.037, 6.944, -13.486], [3.028, 2.934, -13.486], [7.037, 2.934, -13.486], [8.031, 6.012, -11.363], [4.021, 6.012, -11.362], [4.021, 2.003, -11.362], [8.031, 2.003, -11.362], [6.026, 2.001, -9.936], [6.026, 6.011, -9.936], [2.016, 2.001, -9.936], [2.016, 6.011, -9.936], [6.016, 8.015, -8.507], [2.006, 8.015, -8.506], [6.016, 4.006, -8.507], [2.006, 4.006, -8.506], [0.0, -0.001, -7.092], [4.01, -0.001, -7.092], [0.0, 4.008, -7.092], [4.01, 4.008, -7.091], [4.01, 6.013, -5.672], [4.01, 2.003, -5.672], [8.02, 6.012, -5.673], [8.02, 2.003, -5.672], [6.015, 2.005, -4.253], [6.015, 6.015, -4.253], [2.005, 2.005, -4.253], [2.005, 6.015, -4.253], [6.015, 4.01, -2.835], [6.015, 0.0, -2.835], [2.005, 4.01, -2.835], [2.005, 0.0, -2.835], [0.0, 0.0, -1.418], [0.0, 4.01, -1.418], [4.01, 0.0, -1.418], [4.01, 4.01, -1.418], [0.0, 2.005, 0.0], [0.0, 6.015, 0.0], [4.01, 2.005, 0.0], [4.01, 6.015, 0.0], [2.005, 6.015, 1.418], [2.005, 2.005, 1.418], [6.015, 6.015, 1.418], [6.015, 2.005, 1.418], [2.005, 0.0, 2.835], [2.005, 4.01, 2.835], [6.015, 0.0, 2.835], [6.015, 4.01, 2.835], [4.01, 4.01, 4.253], [4.01, 0.0, 4.253], [8.019, 4.01, 4.253], [8.019, 0.0, 4.253], [4.009, 6.013, 5.669], [4.004, 2.004, 5.668], [8.02, 6.014, 5.667], [8.011, 2.005, 5.668], [1.998, 1.996, 7.094], [6.014, 6.019, 7.096], [2.005, 6.004, 7.098], [6.003, 2.009, 7.1], [1.997, 3.997, 8.517], [6.024, 0.0, 8.52], [2.006, 8.011, 8.518], [6.049, 4.019, 8.529], [3.022, 3.065, 10.627], [5.005, 4.979, 10.635], [3.016, 7.074, 10.634], [7.029, 7.07, 10.634], [5.019, 0.959, 10.636], [7.031, 3.058, 10.638], [1.007, 4.967, 10.636], [1.009, 0.96, 10.636], [3.026, 1.028, 12.066], [7.037, 1.026, 12.068], [1.003, 7.002, 12.067], [1.004, 2.991, 12.068], [5.013, 2.989, 12.071], [7.039, 5.037, 12.073], [3.022, 5.037, 12.072], [5.012, 7.004, 12.072], [3.012, 3.02, 13.502], [5.026, 0.998, 13.503], [3.012, 7.032, 13.503], [7.023, 3.021, 13.503], [7.022, 7.031, 13.503], [1.015, 5.008, 13.503], [1.016, 0.998, 13.504], [5.027, 5.007, 13.513], [7.028, 5.019, 14.931], [5.022, 3.009, 14.93], [7.027, 1.009, 14.928], [5.021, 7.02, 14.93], [3.017, 5.019, 14.929], [1.012, 3.01, 14.929], [3.018, 1.009, 14.928], [1.012, 7.019, 14.929], [1.011, 5.016, 16.335], [7.027, 3.012, 16.334], [1.011, 1.006, 16.334], [7.027, 7.023, 16.334], [5.02, 5.016, 16.336], [3.017, 3.013, 16.334], [5.02, 1.006, 16.335], [3.017, 7.023, 16.334], [7.025, 5.016, 17.741], [5.024, 3.012, 17.74], [7.024, 1.007, 17.741], [5.024, 7.022, 17.74], [3.015, 5.016, 17.74], [1.015, 3.012, 17.74], [3.015, 1.007, 17.741], [1.015, 7.022, 17.74]]}, "structure_relaxed_in_r2scan": {"lattice_angstrom": [[8.019, 0.0, 0.0], [0.0, 8.019, 0.0], [-3.975, 0.072, 35.527]], "species": ["Al", "Al", "Al", "Al", "Al", "Al", "Al", "Al", "Co", "Co", "Co", "Co", "Co", "Co", "Co", "Co", "Al", "Al", "Al", "Al", "Al", "Al", "Al", "Al", "As", "As", "As", "As", "Ga", "Ga", "Ga", "Ga", "As", "As", "As", "As", "Ga", "Ga", "Ga", "Ga", "As", "As", "As", "As", "Ga", "Ga", "Ga", "Ga", "As", "As", "As", "As", "Ga", "Ga", "Ga", "Ga", "As", "As", "As", "As", "Ga", "Ga", "Ga", "Ga", "As", "As", "As", "As", "Ga", "Ga", "Ga", "Ga", "As", "As", "As", "As", "Ga", "Ga", "Ga", "Ga", "As", "As", "As", "As", "Al", "Ga", "Al", "Al", "Al", "Al", "Al", "Al", "Co", "Co", "Co", "Co", "Co", "Co", "Co", "Co", "Al", "Al", "Al", "Al", "Al", "Al", "Al", "Al", "Co", "Co", "Co", "Co", "Co", "Co", "Co", "Co", "Al", "Al", "Al", "Al", "Al", "Al", "Al", "Al", "Co", "Co", "Co", "Co", "Co", "Co", "Co", "Co"], "cartesian_positions_angstrom": [[4.98, 4.949, -16.341], [0.97, 0.939, -16.341], [4.979, 0.939, -16.341], [0.97, 4.949, -16.341], [2.992, 6.946, -16.342], [7.001, 6.946, -16.342], [2.992, 2.936, -16.342], [7.001, 2.937, -16.342], [2.962, 4.939, -14.904], [6.971, 0.929, -14.904], [2.962, 0.929, -14.904], [6.972, 4.939, -14.904], [5.01, 6.958, -14.909], [1.001, 6.958, -14.909], [1.001, 2.948, -14.909], [5.01, 2.948, -14.909], [0.935, 4.938, -13.48], [4.944, 0.928, -13.48], [0.935, 0.928, -13.481], [4.945, 4.938, -13.481], [3.022, 6.957, -13.492], [7.032, 6.957, -13.491], [3.022, 2.947, -13.491], [7.032, 2.947, -13.491], [8.024, 5.999, -11.387], [4.014, 5.999, -11.387], [4.014, 1.989, -11.386], [8.024, 1.989, -11.387], [6.022, 1.992, -9.94], [6.022, 6.002, -9.941], [2.012, 1.992, -9.94], [2.012, 6.002, -9.941], [6.013, 8.008, -8.515], [2.004, 8.008, -8.514], [6.013, 3.999, -8.515], [2.004, 3.999, -8.514], [-0.001, -0.006, -7.095], [4.009, -0.005, -7.095], [-0.001, 4.004, -7.095], [4.009, 4.004, -7.094], [4.009, 6.01, -5.674], [4.009, 2.0, -5.673], [8.019, 6.01, -5.674], [8.019, 2.001, -5.673], [6.015, 2.005, -4.253], [6.015, 6.015, -4.253], [2.005, 2.005, -4.253], [2.005, 6.015, -4.253], [6.015, 4.01, -2.835], [6.015, 0.0, -2.835], [2.005, 4.01, -2.835], [2.005, 0.0, -2.835], [0.0, 0.0, -1.418], [0.0, 4.01, -1.418], [4.01, 0.0, -1.418], [4.01, 4.01, -1.418], [0.0, 2.005, 0.0], [0.0, 6.015, 0.0], [4.01, 2.005, 0.0], [4.01, 6.015, 0.0], [2.005, 6.015, 1.418], [2.005, 2.005, 1.418], [6.015, 6.015, 1.418], [6.015, 2.005, 1.418], [2.005, 0.0, 2.835], [2.005, 4.01, 2.835], [6.015, 0.0, 2.835], [6.015, 4.01, 2.835], [4.01, 4.01, 4.253], [4.01, 0.0, 4.253], [8.019, 4.01, 4.253], [8.019, 0.0, 4.253], [4.011, 6.014, 5.674], [4.005, 2.005, 5.673], [8.021, 6.015, 5.672], [8.013, 2.005, 5.675], [2.0, 2.001, 7.099], [6.016, 6.024, 7.098], [2.006, 6.009, 7.1], [6.004, 2.01, 7.103], [2.01, 4.004, 8.544], [6.018, 0.003, 8.547], [2.006, 8.015, 8.545], [6.054, 4.023, 8.549], [3.028, 3.058, 10.642], [4.998, 4.989, 10.634], [3.025, 7.064, 10.641], [7.034, 7.062, 10.642], [5.016, 0.968, 10.649], [7.034, 3.052, 10.65], [1.004, 4.973, 10.646], [1.006, 0.966, 10.646], [3.024, 1.029, 12.063], [7.036, 1.028, 12.066], [1.005, 6.999, 12.064], [1.006, 2.988, 12.066], [5.016, 2.988, 12.071], [7.036, 5.038, 12.07], [3.021, 5.038, 12.072], [5.015, 7.002, 12.072], [3.014, 3.02, 13.501], [5.026, 0.999, 13.501], [3.012, 7.031, 13.501], [7.024, 3.02, 13.502], [7.024, 7.03, 13.501], [1.015, 5.008, 13.501], [1.016, 0.998, 13.501], [5.026, 5.008, 13.51], [7.028, 5.018, 14.934], [5.021, 3.011, 14.934], [7.028, 1.007, 14.933], [5.021, 7.022, 14.934], [3.017, 5.018, 14.933], [1.012, 3.011, 14.933], [3.018, 1.008, 14.933], [1.012, 7.021, 14.933], [1.013, 5.017, 16.343], [7.027, 3.012, 16.343], [1.012, 1.007, 16.343], [7.027, 7.022, 16.343], [5.022, 5.017, 16.344], [3.017, 3.012, 16.343], [5.022, 1.008, 16.343], [3.017, 7.022, 16.343], [7.026, 5.016, 17.755], [5.022, 3.013, 17.754], [7.027, 1.006, 17.754], [5.022, 7.023, 17.753], [3.016, 5.016, 17.754], [1.013, 3.013, 17.753], [3.016, 1.006, 17.754], [1.013, 7.023, 17.753]]}}, {"contact_face": "(110)", "contact_strains_percent": [0.4, -5.3], "area_angstrom2": 64.3, "formula": "Al42As34Co42Ga32", "electron_barrier_eV": 0.72, "hole_barrier_eV": 0.51, "interface_energy_J_per_m2": 1.11, "rough_electron_barriers_at_the_semiconductors_upper_and_lower_faces_from_the_field_in_its_middle_eV": [0.98, 0.45], "k_mesh": [4, 4, 1], "largest_force_eV_per_angstrom": 0.035, "relaxation_settled": true, "thickest_mixed_layer_angstrom": 0.0, "contact_atoms": 84, "contact_atoms_over_3.6_angstrom_from_the_semiconductors": 62, "structure_from_the_learned_potential": {"lattice_angstrom": [[8.019, 0.0, 0.0], [0.0, 8.019, 0.0], [4.007, -1.996, 37.629]], "species": ["Al", "Al", "Al", "Al", "Al", "Al", "Co", "Co", "Co", "Co", "Co", "Co", "Co", "Co", "Co", "Co", "Al", "Al", "Al", "Al", "Al", "Al", "Co", "Co", "As", "As", "As", "As", "Ga", "Ga", "Ga", "Ga", "As", "As", "As", "As", "Ga", "Ga", "Ga", "Ga", "As", "As", "As", "As", "Ga", "Ga", "Ga", "Ga", "As", "As", "As", "As", "Ga", "Ga", "Ga", "Ga", "As", "As", "As", "As", "Ga", "Ga", "Ga", "Ga", "As", "As", "As", "As", "Ga", "Ga", "Ga", "Ga", "As", "As", "As", "As", "Ga", "Ga", "Ga", "Ga", "As", "As", "As", "As", "Ga", "Ga", "Ga", "Ga", "As", "As", "Co", "Co", "Al", "Al", "Al", "Al", "Al", "Al", "Co", "Co", "Co", "Co", "Co", "Co", "Co", "Co", "Co", "Co", "Al", "Al", "Al", "Al", "Al", "Al", "Al", "Al", "Al", "Al", "Al", "Al", "Co", "Co", "Co", "Co", "Co", "Co", "Al", "Al", "Al", "Al", "Al", "Al", "Co", "Co", "Co", "Co", "Co", "Co", "Al", "Al", "Al", "Al", "Al", "Al", "Co", "Co", "Co", "Co", "Co", "Co"], "cartesian_positions_angstrom": [[4.018, 8.011, -15.442], [0.008, 8.011, -15.442], [4.018, 5.327, -15.385], [0.008, 5.327, -15.385], [4.018, 2.674, -15.384], [0.008, 2.674, -15.384], [6.023, 6.673, -15.437], [2.014, 6.673, -15.437], [6.024, 1.329, -15.436], [2.014, 1.329, -15.436], [2.013, 4.001, -15.405], [6.023, 4.001, -15.405], [4.022, 6.675, -13.44], [0.013, 6.675, -13.44], [4.021, 1.325, -13.437], [0.011, 1.325, -13.437], [6.024, 5.351, -13.385], [2.014, 5.351, -13.385], [6.024, 2.651, -13.383], [2.014, 2.651, -13.383], [6.026, 8.01, -13.352], [2.016, 8.009, -13.352], [4.02, 4.0, -13.118], [0.01, 4.0, -13.118], [4.007, 5.703, -11.408], [8.017, 5.703, -11.408], [4.012, 2.3, -11.406], [0.002, 2.3, -11.406], [6.016, 2.112, -9.931], [2.001, 5.898, -9.931], [2.006, 2.112, -9.931], [6.011, 5.898, -9.931], [2.007, 8.014, -8.641], [6.017, 8.014, -8.641], [6.017, 4.004, -8.404], [2.007, 4.004, -8.404], [4.012, -0.003, -7.17], [0.002, -0.003, -7.17], [4.012, 4.007, -7.009], [0.003, 4.007, -7.009], [4.01, 6.045, -5.677], [4.01, 1.968, -5.677], [8.02, 6.045, -5.677], [8.02, 1.968, -5.677], [6.015, 2.005, -4.253], [6.015, 6.015, -4.253], [2.005, 2.005, -4.253], [2.005, 6.015, -4.253], [6.015, 4.01, -2.835], [6.015, 0.0, -2.835], [2.005, 4.01, -2.835], [2.005, 0.0, -2.835], [0.0, 0.0, -1.418], [0.0, 4.01, -1.418], [4.01, 0.0, -1.418], [4.01, 4.01, -1.418], [0.0, 2.005, 0.0], [0.0, 6.015, 0.0], [4.01, 2.005, 0.0], [4.01, 6.015, 0.0], [2.005, 6.015, 1.418], [2.005, 2.005, 1.418], [6.015, 6.015, 1.418], [6.015, 2.005, 1.418], [2.005, 0.0, 2.835], [2.005, 4.01, 2.835], [6.015, 0.0, 2.835], [6.015, 4.01, 2.835], [4.01, 4.01, 4.253], [4.01, 0.0, 4.253], [8.019, 4.01, 4.253], [8.019, 0.0, 4.253], [4.009, 6.014, 5.74], [4.007, 2.004, 5.602], [8.019, 6.014, 5.74], [8.017, 2.004, 5.602], [6.011, 2.007, 6.972], [2.002, 2.007, 6.972], [6.014, 6.017, 7.211], [2.004, 6.017, 7.211], [6.008, 3.856, 8.519], [1.998, 3.857, 8.52], [6.01, 0.156, 8.52], [2.0, 0.155, 8.52], [8.012, 3.389, 9.973], [4.002, 3.389, 9.972], [8.013, 0.628, 9.972], [4.003, 0.628, 9.972], [0.004, 6.014, 10.259], [4.022, 6.014, 10.259], [-0.001, 2.006, 12.004], [4.008, 2.006, 12.004], [2.005, 6.015, 12.088], [6.013, 0.674, 12.096], [2.003, 0.674, 12.096], [6.015, 6.015, 12.088], [6.013, 3.338, 12.097], [2.003, 3.338, 12.097], [-0.001, 4.678, 12.127], [4.008, 4.678, 12.127], [-0.001, 7.352, 12.126], [4.008, 7.352, 12.126], [2.005, 2.005, 14.139], [6.015, 2.005, 14.139], [2.006, 7.356, 14.142], [6.015, 7.356, 14.142], [2.006, 4.674, 14.143], [6.015, 4.674, 14.143], [4.01, 0.68, 14.128], [0.0, 0.68, 14.128], [0.0, 3.33, 14.129], [4.01, 3.33, 14.129], [0.0, 6.015, 14.149], [4.01, 6.015, 14.149], [2.006, 6.015, 16.154], [6.016, 6.015, 16.154], [2.006, 0.67, 16.153], [6.016, 0.67, 16.154], [2.006, 3.341, 16.154], [6.016, 3.341, 16.154], [0.001, 7.354, 16.164], [4.011, 7.354, 16.164], [0.002, 2.005, 16.159], [4.011, 2.005, 16.159], [0.002, 4.676, 16.164], [4.011, 4.676, 16.164], [0.002, 6.015, 18.175], [4.012, 6.015, 18.175], [0.002, 0.672, 18.178], [4.012, 0.672, 18.178], [0.002, 3.338, 18.178], [4.012, 3.338, 18.178], [6.017, 7.354, 18.175], [2.008, 7.354, 18.175], [6.017, 2.005, 18.178], [2.008, 2.005, 18.178], [6.017, 4.676, 18.175], [2.008, 4.676, 18.175], [6.018, 6.015, 20.189], [2.009, 6.015, 20.189], [6.018, 0.671, 20.2], [2.009, 0.671, 20.2], [6.018, 3.339, 20.2], [2.009, 3.339, 20.2], [4.014, 7.357, 20.186], [0.004, 7.357, 20.186], [4.014, 2.005, 20.206], [0.004, 2.005, 20.206], [4.014, 4.672, 20.186], [0.004, 4.672, 20.186]]}, "structure_relaxed_in_r2scan": {"lattice_angstrom": [[8.019, 0.0, 0.0], [0.0, 8.019, 0.0], [4.006, -1.996, 37.661]], "species": ["Al", "Al", "Al", "Al", "Al", "Al", "Co", "Co", "Co", "Co", "Co", "Co", "Co", "Co", "Co", "Co", "Al", "Al", "Al", "Al", "Al", "Al", "Co", "Co", "As", "As", "As", "As", "Ga", "Ga", "Ga", "Ga", "As", "As", "As", "As", "Ga", "Ga", "Ga", "Ga", "As", "As", "As", "As", "Ga", "Ga", "Ga", "Ga", "As", "As", "As", "As", "Ga", "Ga", "Ga", "Ga", "As", "As", "As", "As", "Ga", "Ga", "Ga", "Ga", "As", "As", "As", "As", "Ga", "Ga", "Ga", "Ga", "As", "As", "As", "As", "Ga", "Ga", "Ga", "Ga", "As", "As", "As", "As", "Ga", "Ga", "Ga", "Ga", "As", "As", "Co", "Co", "Al", "Al", "Al", "Al", "Al", "Al", "Co", "Co", "Co", "Co", "Co", "Co", "Co", "Co", "Co", "Co", "Al", "Al", "Al", "Al", "Al", "Al", "Al", "Al", "Al", "Al", "Al", "Al", "Co", "Co", "Co", "Co", "Co", "Co", "Al", "Al", "Al", "Al", "Al", "Al", "Co", "Co", "Co", "Co", "Co", "Co", "Al", "Al", "Al", "Al", "Al", "Al", "Co", "Co", "Co", "Co", "Co", "Co"], "cartesian_positions_angstrom": [[4.015, 8.012, -15.444], [0.005, 8.012, -15.444], [4.015, 5.332, -15.403], [0.005, 5.332, -15.403], [4.015, 2.672, -15.402], [0.005, 2.672, -15.402], [6.02, 6.674, -15.442], [2.01, 6.674, -15.442], [6.02, 1.33, -15.442], [2.01, 1.33, -15.442], [2.01, 4.002, -15.404], [6.02, 4.002, -15.404], [4.013, 6.668, -13.45], [0.003, 6.668, -13.45], [4.013, 1.336, -13.45], [0.004, 1.336, -13.45], [6.018, 5.357, -13.4], [2.009, 5.357, -13.4], [6.019, 2.647, -13.399], [2.009, 2.647, -13.399], [6.018, 8.012, -13.353], [2.009, 8.012, -13.353], [4.013, 4.002, -13.14], [0.004, 4.002, -13.14], [4.016, 5.693, -11.414], [8.026, 5.693, -11.414], [4.016, 2.312, -11.414], [0.006, 2.312, -11.414], [6.02, 2.111, -9.937], [2.01, 5.899, -9.938], [2.01, 2.111, -9.937], [6.02, 5.899, -9.938], [2.008, 8.015, -8.633], [6.018, 8.015, -8.633], [6.018, 4.006, -8.407], [2.008, 4.006, -8.407], [4.012, -0.002, -7.166], [0.003, -0.002, -7.166], [4.012, 4.007, -7.014], [0.002, 4.007, -7.014], [4.01, 6.046, -5.676], [4.01, 1.97, -5.676], [8.02, 6.046, -5.676], [8.02, 1.97, -5.676], [6.015, 2.005, -4.253], [6.015, 6.015, -4.253], [2.005, 2.005, -4.253], [2.005, 6.015, -4.253], [6.015, 4.01, -2.835], [6.015, 0.0, -2.835], [2.005, 4.01, -2.835], [2.005, 0.0, -2.835], [0.0, 0.0, -1.418], [0.0, 4.01, -1.418], [4.01, 0.0, -1.418], [4.01, 4.01, -1.418], [0.0, 2.005, 0.0], [0.0, 6.015, 0.0], [4.01, 2.005, 0.0], [4.01, 6.015, 0.0], [2.005, 6.015, 1.418], [2.005, 2.005, 1.418], [6.015, 6.015, 1.418], [6.015, 2.005, 1.418], [2.005, 0.0, 2.835], [2.005, 4.01, 2.835], [6.015, 0.0, 2.835], [6.015, 4.01, 2.835], [4.01, 4.01, 4.253], [4.01, 0.0, 4.253], [8.019, 4.01, 4.253], [8.019, 0.0, 4.253], [4.009, 6.015, 5.735], [4.008, 2.005, 5.596], [8.019, 6.015, 5.735], [8.019, 2.005, 5.596], [6.014, 2.006, 6.964], [2.004, 2.006, 6.966], [6.014, 6.015, 7.22], [2.005, 6.015, 7.22], [6.014, 3.854, 8.509], [2.004, 3.856, 8.51], [6.014, 0.157, 8.509], [2.005, 0.156, 8.51], [8.02, 3.386, 9.99], [4.009, 3.386, 9.99], [8.02, 0.626, 9.99], [4.009, 0.626, 9.99], [-0.014, 6.016, 10.268], [4.019, 6.016, 10.268], [0.0, 2.005, 12.022], [4.01, 2.005, 12.022], [2.005, 6.015, 12.041], [6.015, 0.67, 12.11], [2.005, 0.67, 12.109], [6.014, 6.015, 12.043], [6.015, 3.341, 12.11], [2.005, 3.341, 12.109], [0.001, 4.667, 12.151], [4.009, 4.667, 12.151], [0.001, 7.364, 12.152], [4.009, 7.364, 12.152], [2.005, 2.006, 14.137], [6.015, 2.006, 14.138], [2.005, 7.351, 14.145], [6.015, 7.351, 14.145], [2.005, 4.679, 14.145], [6.015, 4.679, 14.145], [4.01, 0.678, 14.133], [0.0, 0.678, 14.133], [0.0, 3.333, 14.133], [4.01, 3.333, 14.133], [0.001, 6.015, 14.15], [4.01, 6.015, 14.15], [2.006, 6.015, 16.159], [6.016, 6.015, 16.159], [2.006, 0.67, 16.157], [6.016, 0.67, 16.157], [2.006, 3.341, 16.157], [6.016, 3.341, 16.157], [0.001, 7.354, 16.173], [4.011, 7.354, 16.173], [0.001, 2.005, 16.162], [4.011, 2.005, 16.162], [0.001, 4.676, 16.173], [4.011, 4.676, 16.173], [0.002, 6.015, 18.186], [4.011, 6.015, 18.186], [0.002, 0.673, 18.189], [4.011, 0.673, 18.189], [0.002, 3.337, 18.189], [4.011, 3.337, 18.189], [6.016, 7.353, 18.187], [2.006, 7.353, 18.187], [6.016, 2.005, 18.187], [2.006, 2.005, 18.187], [6.016, 4.677, 18.187], [2.006, 4.677, 18.187], [6.016, 6.015, 20.207], [2.006, 6.015, 20.207], [6.016, 0.671, 20.215], [2.006, 0.671, 20.215], [6.016, 3.34, 20.215], [2.006, 3.34, 20.215], [4.011, 7.356, 20.204], [0.002, 7.356, 20.204], [4.011, 2.005, 20.228], [0.002, 2.005, 20.228], [4.011, 4.675, 20.204], [0.002, 4.675, 20.204]]}}], "notes_on_the_results": {"notes": ["in cells 1 and 2 the two interfaces together are rich in the semiconductor's anions, as the search could choose among a face's endings and add atoms; a real contact with fewer to draw on could have another barrier", "the search could add or remove atoms at the chemical potentials given, as if from a reservoir, and the interface energy includes what that gained; had the two crystals been their only source, with pure elements left over, the same cells would give 1.70 J/m², or less if those elements reacted in turn", "the calculated gap is 0.2 to 0.4 eV narrower than the measured one"]}, "run_times": ["structure search with the learned potential PET-MAD, 5 runs (132 to 175 atoms): 542 to 917 s each on 16 vCPUs (AMD EPYC).", "r²SCAN relaxation in our DFT code, 3 runs (132 to 175 atoms): 149 to 510 s each on 16 vCPUs (AMD EPYC, Intel Xeon).", "r²SCAN single point in our DFT code (175 atoms): 771 s on 60 vCPUs (Intel Xeon).", "r²SCAN single point in our DFT code, 2 runs (132 to 150 atoms): 178 to 270 s each on 16 vCPUs (AMD EPYC)."]}